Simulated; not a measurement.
{"property": "adsorption energy", "adsorbate": "O", "adsorbate_name": "oxygen atom", "adsorbate_formula": "O", "surface": "bare MgO(100)", "series": ["Adsorption of single atoms on bare MgO(100), changing the element", "Adsorption of OHx on bare MgO(100), changing the number of H", "Adsorption of O on bare oxides, changing the oxide"], "definition": "The energy of the slab with one adsorbate, less those of the relaxed clean slab and the free adsorbate, so that a negative one means binding. It has no zero-point, thermal or spin–orbit term.", "method": "Plane-wave PAW DFT, with a dipole correction and Gaussian smearing of 0.01 eV, extrapolated to none. r²SCAN+rVV10 relaxed the slabs at a cutoff of 570 eV with the Γ point. rev-vdW-DF2, RPBE-D3, HSE06-D3 and ωB97M-V are self-consistent single points on those structures, at 510 eV (570 for ωB97M-V). D3 is the dftd3 library's, with zero damping for RPBE and Becke–Johnson damping for HSE06. The free adsorbate is in a box, at Γ. The DFT code's cutoffs are the middle of a smooth edge, and its single points have its search for lower electronic states. The slab's runs have no spin, and that with the adsorbate was tested for a magnetic state.", "slab": "The slab was cut from the bulk crystal, with 3 planes, of which the lowest is held. Its back is bare and relaxed. Its cell has 48 Mg and 48 O, and one adsorbate on one side, which is 0.71 per nm².", "search": "The learned potential PET-MAD with D3 proposed poses from 64 starts and 8 further moves. DFT took a few steps in 8 trials, starting with 0 or 2 unpaired electrons, and went on to relax 3. The search didn't look for reactions with the surface or for sites beneath it, which may lie lower. Starts were put in contact, so a barrier may lie between the gas and a structure here.", "known_errors": "Against 25 measured energies of small molecules on bare MgO, TiO₂ and ZnO, r²SCAN+rVV10 passed our check. It missed them by 0.12 eV on average (20% of their mean), always binding too strongly, and changes between like cases by 0.08 eV (23%). The other methods' errors in the energies were 9% in rev-vdW-DF2, 17% in RPBE-D3, 24% in HSE06-D3 and 19% in ωB97M-V. None of those adsorbates was a radical or a reactive fragment, so this case counts as unchecked. In 76 adsorptions of molecules on silicon and, less often, its oxide and nitride, mostly weak ones, the mean differences from our values corrected to CCSD(T) were 8% (0.05 eV) for r²SCAN+rVV10, 10% for rev-vdW-DF2, 12% for ωB97M-V, 15% for RPBE-D3 and 17% for HSE06-D3. In 70 random cases, two searches that were at least as thorough as this one differed by over 0.05 eV in five (by up to 1.2 eV, or about 50%), and in a sixth only one of them found a minimum with the molecule whole. So a lower structure is missed in a few per cent or more. In 25 cases, 1.3 to 2 times the area moved the energy by 0.02 eV on average (1%), and 0.19 at most. In 27 cases on nine crystalline faces, a slab half as thick again moved it by 0.01 eV on average (1%) and 0.08 at most, but on rutile TiO₂(110) the thickness moved it by up to 0.3 eV (12%).", "adsorption_energy_eV": {"r²SCAN+rVV10": -2.17, "rev-vdW-DF2": -2.45, "RPBE-D3": -2.06, "HSE06-D3": -2.02, "ωB97M-V": -2.06}, "the_same_from_half_of_O2_eV": {"r²SCAN+rVV10": 0.66, "rev-vdW-DF2": 0.63, "RPBE-D3": 0.83, "HSE06-D3": 0.69, "ωB97M-V": 0.62}, "in_r²SCAN+rVV10": {"geometry": {"about": "A bond here is a distance within 0.4 Å of the sum of two covalent radii, or 0.3 Å with H.", "binding": "It is bonded to 2 Mg and 1 O of the surface.", "bonds_to_the_surface": {"adsorbate O to surface Mg (which had bonds to 5 O)": {"ang": [2.07, 2.08], "bond_index_ICOBI": [0.12, 0.12]}, "adsorbate O to surface O (which had bonds to 5 Mg)": {"ang": [1.51], "bond_index_ICOBI": [0.96]}}, "height_of_its_lowest_O_over_the_outermost_Mg_and_O_ang": 1.19, "largest_move_in_the_slab_but_for_H_ang": {"O": 0.23}, "shortest_distance_to_its_periodic_images_ang": 11.87}, "parts_of_the_energy_eV": {"straining_the_slab": 0.7, "joining_the_two_in_those_shapes": -2.87}, "rVV10's_term_within_the_whole_eV": -0.08, "bader_charges_e": {"net_on_the_adsorbate's_atoms": -0.79, "at_its_closest_bonds_before_and_after": {"surface Mg (which had bonds to 5 O)": [1.74, 1.75], "surface O (which had bonds to 5 Mg)": [-1.74, -1.04]}}, "shift_of_the_vacuum_level_on_adsorption_eV": 0.26, "moments_muB": {"free_adsorbate": 2.0, "clean_slab": 0.0, "slab_with_the_adsorbate": 0.0, "of_which_on_the_adsorbate_by_hirshfeld": 0.0}, "vibrations": {"about": "Harmonic and unscaled. The slab is fixed but for atoms bonded to the adsorbate (unless 6.5 or more times as heavy as their partner), so some modes are partly the slab's. The zero-point change is with all of it fixed. The adsorbed list has only modes with over 12% of their kinetic energy on the adsorbate. Modes against the surface are rough, and those under 100 cm⁻¹ aren't listed.", "adsorbed_per_cm": [895], "change_of_zero_point_energy_on_adsorption_eV": 0.08}, "other_relaxed_structures": [{"binding": "It is bonded to 5 Mg and 1 O of the surface. Within the slab 3 Mg–O bonds opened.", "closest_bonds": ["adsorbate O to surface Mg (which had bonds to 5 O), 2.05 Å", "adsorbate O to surface Mg (which had bonds to 5 O), 2.05 Å"], "energy_from_the_same_zero_eV": -2.17}], "structure": {"about": "In Å, from the slab's nearest atom, with z along the outward normal.", "cell_ang": [[11.866, 0.0, 0.0], [0.0, 11.866, 0.0], [0.0, 0.0, 21.0]], "adsorbate": ["O 0.00 -0.84 1.26"], "nearest_atoms_of_the_slab": ["O 0.00 0.00 0.00", "Mg 1.50 -1.76 0.16", "Mg -1.50 -1.76 0.16", "O 0.00 -3.26 0.03", "Mg 1.55 1.34 0.06", "Mg -1.55 1.34 0.06", "O 2.96 -0.20 0.10", "O -2.96 -0.20 0.10", "Mg 0.00 -0.23 -2.08", "O 1.48 -1.69 -2.00", "O -1.47 -1.69 -2.00", "O 0.00 2.78 0.09"]}}, "orbital_levels_from_the_vacuum_eV": {"about": "A thin slab's edges differ from a thick crystal's, and may be those of either face. An empty level within 1.2 eV of the vacuum is left out.", "r²SCAN+rVV10": {"clean_slab_over_the_whole_zone": {"highest_filled": -5.45, "lowest_empty": -1.36}, "free_adsorbate": {"highest_filled": -7.89, "lowest_empty": -5.43}, "with_the_adsorbate_on_the_mesh": {"highest_filled": -5.2, "lowest_empty": -1.55, "shares_of_those_on_the_adsorbate": [0.5, 0.01]}}, "HSE06": {"clean_slab_over_the_whole_zone": {"highest_filled": -6.1, "lowest_empty": -1.22}, "free_adsorbate": {"highest_filled": -9.06, "lowest_empty": -4.72}, "with_the_adsorbate_on_the_mesh": {"highest_filled": -6.05, "lowest_empty": -1.41, "shares_of_those_on_the_adsorbate": [0.46, 0.01]}}}, "runs_below": "They are those on the slab with its adsorbate, and any that ran out of memory. The references' had like inputs, and are left out with their warnings. The first steps were stopped after six on purpose, which the DFT code can call a failure.", "run_times": ["search for poses with the learned potential PET-MAD-S 1.6.0 and D3 (97 atoms): 289 s on 16 vCPUs (AMD EPYC).", "r²SCAN+rVV10 first steps from several poses in the DFT code, 2 runs (97 atoms): 205 to 336 s each on 8 vCPUs (AMD EPYC).", "r²SCAN+rVV10 relaxation, 2 runs (97 atoms): 65 to 102 s each on 8 vCPUs (AMD EPYC).", "r²SCAN+rVV10 forces at displaced structures, for vibrations, in the DFT code (97 atoms): 565 s on 8 vCPUs (AMD EPYC).", "r²SCAN+rVV10 single point, 2 runs (97 atoms): 80 to 103 s each on 8 vCPUs (AMD EPYC).", "rev-vdW-DF2 and RPBE single points (97 atoms): 38 s on 8 vCPUs (AMD EPYC).", "HSE06 single point (97 atoms): 10 s on one H200.", "ωB97M-V single point (97 atoms): 16 s on one H200."]}